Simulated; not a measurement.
{"formula": "Ca4Cu2Ga3", "space_group": "C2/m", "property": "relaxed structure and formation energy", "method": {"name": "r²SCAN", "program": "dft", "known_error": "On alloys and other crystals with few anions or none in our tests, it missed measured formation enthalpies by 0.05 eV per atom and volumes by 1.5% on average. Its competing phases and elements may have used any of our builds. Put on one zero, their energies agreed within 0.13 meV per atom in nine of ten, but about one magnetic run in fifty ended in another state."}, "notes": ["A learned potential took the relaxation's first steps, and DFT finished it. No distortion of lower symmetry was looked for, except any that an order of spins or orbitals brings, so the crystal may be unstable against one.", "The hull is built from a list of measured and predicted phases of these elements, in the same method. Most of those were relaxed by a learned potential and then loosely by DFT, which in a few left the potential's cell as it was.", "In our tests the cohesive energies of 22 transition metals missed by 0.4 eV per atom on average, and a compound carries its elements' errors in proportion.", "The states at the Fermi level are averaged over about 0.1 eV.", "A label such as Ca1 counts that element's sites, in the structure's order.", "The formation energy is relative to fcc Ca, fcc Cu and α-Ga.", "Our list of phases has no other structure of this formula, so none was compared."], "structure": {"cell": {"a": 15.345, "b": 4.036, "c": 7.165, "beta": 108.24}, "sites": [["Ca", "4i", 0.2333, 0, 0.1867], ["Ca", "4i", 0.4221, 0, 0.6196], ["Cu", "4i", 0.4118, 0, 0.0487], ["Ga", "2a", 0, 0, 0], ["Ga", "4i", 0.0963, 0, 0.7428]], "relaxed_in": "r²SCAN", "before_relaxation": {"source": "a calculated one from the Alexandria database", "space_group": "C2/m", "cell": {"a": 16.011, "b": 3.903, "c": 7.317, "beta": 108.62}, "sites": [["Ca", "4i", 0.2345, 0, 0.1972], ["Ca", "4i", 0.426, 0, 0.6266], ["Cu", "4i", 0.4053, 0, 0.0397], ["Ga", "2a", 0, 0, 0], ["Ga", "4i", 0.0996, 0, 0.737]]}}, "values": {"formation_energy_eV_per_atom": -0.309, "energy_above_hull_meV_per_atom": 97, "cohesive_energy_eV_per_atom": 3.05, "band_gap_eV": 0.0, "states_at_fermi_level_per_eV_per_atom": 0.51, "unenhanced_sommerfeld_coefficient_mJ_per_K2_per_mol_of_atoms": 1.2, "density_g_per_cm3": 3.91, "volume_Å3_per_atom": 23.41, "magnetic_order": "none", "dimensions_of_bonding": 3, "is_polar": false, "nearest_neighbours_Å": {"Cu–Ga": 2.51, "Ca–Cu": 2.89}, "neighbours": {"Ca1": "3 Cu (2 at 3.09 and 1 at 3.19 Å), 4 Ga (3 at 3.22 and 1 at 3.41 Å) and 5 Ca (2 at 3.51, 1 at 3.52 and 2 at 3.71 Å)", "Ca2": "2 Cu at 2.89 and 3.13 Å, 6 Ga (2 at 3.23, 2 at 3.24 and 2 at 3.30 Å) and 4 Ca (1 at 3.35, 1 at 3.52 and 2 at 3.71 Å)", "Cu": "4 Ga (2 at 2.51 and 2 at 2.54 Å), 5 Ca at 2.89 to 3.19 Å and 1 Cu at 3.00 Å", "Ga1": "4 Cu at 2.51 Å, 2 Ga at 2.70 Å and 6 Ca (4 at 3.30 and 2 at 3.41 Å) [icosahedron]", "Ga2": "2 Cu at 2.54 Å, 1 Ga at 2.70 Å and 7 Ca (3 at 3.22, 2 at 3.23 and 2 at 3.24 Å)"}, "lowest_mixture_of_other_formulas": [{"formula": "Ca8Ga7", "space_group": "P2_13", "share_of_atoms": 0.476, "formation_energy_eV_per_atom": -0.519, "structure_is_by_analogy": true}, {"formula": "Ca3Cu4Ga2", "space_group": "C2/m", "share_of_atoms": 0.286, "formation_energy_eV_per_atom": -0.309, "structure_is_from": "OQMD"}, {"formula": "Ca2Cu2Ga", "space_group": "Immm", "share_of_atoms": 0.238, "formation_energy_eV_per_atom": -0.297, "structure_is_from": "the Materials Project"}], "energy_above_that_mixture_meV_per_atom": 97}, "notes_on_the_results": {"notes": ["No lower state came from starting with parallel or opposed spins. The first, coarse run had moments, which died in the relaxation."]}, "run_times": {"relaxation_and_ground_state": ["The learned potential PET-MAD, first guess at the structure, which DFT may not use (9 atoms): 12 s on 4 vCPUs (AMD EPYC).", "r²SCAN single point, 3 runs (9 atoms): from 10 s (160 k-points, light settings) to 49 s (48 k-points, spin-polarised) on 4 vCPUs, summing to 74 s.", "r²SCAN single point, 8 runs: from 11 s (9 atoms, 450 k-points) to 42 s (18 atoms, 96 k-points, spin-polarised, light settings) on 16 vCPUs (AMD EPYC), summing to 2.6 min.", "r²SCAN relaxation, 2 runs (9 atoms): 29 s (200 k-points, spin-polarised, 7 steps) and 31 s (450 k-points, 10 steps) on 16 vCPUs (AMD EPYC).", "r²SCAN single point with band energies (9 atoms, 225 k-points, bands at 282 k-points): 15 s on 16 vCPUs (AMD EPYC).", "Together these used 68 vCPU-minutes."]}}